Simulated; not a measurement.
{"material": "TaIr3", "space_group": "Pm-3m (221)", "method": "Plane-wave PAW DFT in our DFT code, on a perfect, fully ordered crystal, which may really be disordered, or stable only at another pressure or temperature. The main method, r²SCAN, relaxed it at 0 K within its space group, and searched its primitive cell for a lower electronic or magnetic state. Its Fermi surface is in r²SCAN, PBEsol, LAK (the meta-GGA of Lebeda, Aschebrock and Kümmel), HSE06 and r²SCAN with spin–orbit coupling, all from that structure and any moments, with no further search. Spin–orbit coupling is left out unless it's named. The interpolated bands were cut into sheets at a row of energies, for a thermal mean at 295 K, and Chambers's formula was summed over the electrons' semiclassical orbits on them, without magnetic breakdown. Except in any section on phonons, the scattering isn't calculated. Every state is assumed to have either the same mean free path λ or the same relaxation time, whose size then cancels from the weak-field Hall coefficient.", "definitions": "The Hall tensor R is that of E = (R B) × J, and is negative for electrons. Its mean is a third of its trace. The Hall density is 1/|eR|, from that mean, and counts the carriers only for a single round pocket. ρλ is the resistivity times an equal path, and its mean is that of the mean conductivity. The Hall mobility is the size of the mean R over the mean resistivity, so in an anisotropic metal it mixes directions. It's left out where the anisotropy is extreme, or puts it above the mobility for every choice of axes. The ballistic conductance is per area of the named plane. x lies along a, y in the plane of a and b, and z at right angles to both.", "tests": "Our tests, as shares of a Hall tensor's largest component (or of 0.5e-10 m³/C, if that is more), for assumed scattering: in the main method, finer meshes and sheets moved about 4,000 metals' tensors at 0 K by a median 0.3%, about one in 100 by over 10%, and the worst by 56%. Our own sum over the triangles stands in for the orbits where the usual sheets failed, where ρλ differs over tenfold between directions, or where the tensors at 0 and 295 K lie very far apart. In PBEsol, VASP with BoltzTraP2 repeated 131 cells of up to 8 atoms within a median 2.5% for equal paths and 5% for equal times, though a tenth were over about 20% off, and the worst 73%. The finer settings moved the mean transverse magnetoresistance at 100 T nm by a median 0.3% of itself and up to 20%, where it's over 0.001%. HSE06's k-mesh is twice as coarse as the others', and neither it nor the phonons' meshes were tested.", "lab_check": "Our Hall coefficients missed their lab check, which was fixed beforehand for equal paths. In 15 nonmagnetic compounds at room temperature, two of them silicides and none an aluminide, the main method's differed from the measured ones by a median 59%, with one sign wrong, and 5 of 14 elements' signs were wrong too. For equal times the compounds' differed by 57%, with no sign wrong. With the phonons' own scattering they differed by 39%, with no sign wrong, in the 14 that gave a value. Most of the measurements are of films or were read off figures, and three doubtful ones were left out. Other studies of three of our worst misses, which we looked for only afterwards, differ from those used by up to tenfold and lie nearer to ours, so these figures may overstate our errors up to twofold.", "series": ["Crystals in Pm-3m with 3 Ir and 1 X in the primitive cell: Hall coefficients"], "doubts": ["Some of these results are doubtful; see the notes after them."], "with_the_phonons'_scattering": {"method": "The linearised Boltzmann equation was solved at 295 K, at each functional's own 0 K lattice and without spin–orbit coupling, with harmonic phonons and their couplings from density-functional perturbation theory. It leaves out thermal expansion, anharmonicity, defects and all other scattering. The mean free path is ρλ over the resistivity, averaged over three axes.", "by_method": {"r²SCAN": {"Hall_coefficient_1e-10_m3_C": 5.11, "resistivity_uohm_cm": 7.73, "mean_free_path_nm": 17.8, "Hall_mobility_cm2_V_s": 66.0, "cell_lengths_A": [3.899, 3.899, 3.899]}, "PBEsol": {"Hall_coefficient_1e-10_m3_C": 4.22, "resistivity_uohm_cm": 7.87, "mean_free_path_nm": 16.4, "Hall_mobility_cm2_V_s": 54.0, "cell_lengths_A": [3.883, 3.883, 3.883]}, "RPBE": {"Hall_coefficient_1e-10_m3_C": 4.61, "resistivity_uohm_cm": 8.87, "mean_free_path_nm": 15.3, "Hall_mobility_cm2_V_s": 52.0, "cell_lengths_A": [3.94, 3.94, 3.94]}}, "the_resistivity's_lab_check": "This method missed its lab check. At room temperature the main method differed from the measured phonon-limited resistivities of 10 compounds by a factor of 1.6 on average (7 too low). Studies of one compound can differ by 70%. It differed from 16 less certain values, most of which include defects' resistance, by a factor of 1.9 on average (15 too low)."}, "Hall_coefficient_at_295_K_for_assumed_scattering_1e-10_m3_C": {"r²SCAN": {"equal_mean_free_paths": 0.339, "equal_relaxation_times": 3.05}, "PBEsol": {"equal_mean_free_paths": 0.782, "equal_relaxation_times": 2.63}, "LAK": {"equal_mean_free_paths": 0.337, "equal_relaxation_times": 3.39}, "HSE06": {"equal_mean_free_paths": 0.424, "equal_relaxation_times": 3.83}, "r²SCAN with spin–orbit coupling": {"equal_mean_free_paths": 0.654, "equal_relaxation_times": 3.04}}, "its_mean_for_equal_paths": {"sign": "All 5 methods with a value have it positive, though they share that assumption.", "range_across_methods_1e-10_m3_C": 0.445, "as_percent_of_their_mean_size": 88.0}, "from_that_mean": {"r²SCAN": {"sign": "as of holes", "Hall_density_1e22_per_cm3": 18.4, "Hall_density_per_atom": 2.73, "Hall_mobility_for_each_nm_of_path_cm2_V_s": 0.246}, "PBEsol": {"sign": "as of holes", "Hall_density_1e22_per_cm3": 7.98, "Hall_density_per_atom": 1.18, "Hall_mobility_for_each_nm_of_path_cm2_V_s": 0.599}, "LAK": {"sign": "as of holes", "Hall_density_1e22_per_cm3": 18.5, "Hall_density_per_atom": 2.74, "Hall_mobility_for_each_nm_of_path_cm2_V_s": 0.231}, "HSE06": {"sign": "as of holes", "Hall_density_1e22_per_cm3": 14.7, "Hall_density_per_atom": 2.18, "Hall_mobility_for_each_nm_of_path_cm2_V_s": 0.278}, "r²SCAN with spin–orbit coupling": {"sign": "as of holes", "Hall_density_1e22_per_cm3": 9.55, "Hall_density_per_atom": 1.42, "Hall_mobility_for_each_nm_of_path_cm2_V_s": 0.453}}, "by_band_in_r²SCAN_for_equal_paths": {"about": "The bands near the Fermi level, upwards in energy, but for those with next to no part. Two that a screw axis sticks together on a face of the zone count as one.", "bands": [{"percent_of_the_conductivity": 6.5, "part_of_the_mean_Hall_coefficient_1e-10_m3_C": 0.569}, {"percent_of_the_conductivity": 7.3, "part_of_the_mean_Hall_coefficient_1e-10_m3_C": 0.606}, {"percent_of_the_conductivity": 16.1, "part_of_the_mean_Hall_coefficient_1e-10_m3_C": 0.899}, {"percent_of_the_conductivity": 20.7, "part_of_the_mean_Hall_coefficient_1e-10_m3_C": 1.04}, {"percent_of_the_conductivity": 49.4, "part_of_the_mean_Hall_coefficient_1e-10_m3_C": -2.77}]}, "magnetoresistance": {"about": "The rise of the resistivity in a field, in % and to no finer than 0.001, for equal paths. It depends only on the field times the path. A mean is over fields and currents along x, y and z. These values have no lab check.", "transverse_mean": {"r²SCAN": {"100 T nm": 0.29, "1000 T nm": 21.0}, "PBEsol": {"100 T nm": 0.43, "1000 T nm": 22.0}, "LAK": {"100 T nm": 0.28, "1000 T nm": 22.0}, "HSE06": {"100 T nm": 0.32, "1000 T nm": 22.0}, "r²SCAN with spin–orbit coupling": {"100 T nm": 0.36, "1000 T nm": 22.0}}, "longitudinal_mean": {"r²SCAN": {"100 T nm": 0.044, "1000 T nm": 0.85}, "PBEsol": {"100 T nm": 0.055, "1000 T nm": 1.0}, "LAK": {"100 T nm": 0.029, "1000 T nm": 0.68}, "HSE06": {"100 T nm": 0.054, "1000 T nm": 0.84}, "r²SCAN with spin–orbit coupling": {"100 T nm": 0.027, "1000 T nm": 0.67}}}, "Fermi_surface": {"r²SCAN": {"rho_lambda_1e-16_ohm_m2": 13.8, "mean_speed_1e5_m_s": 8.1, "ballistic_conductance_1e15_S_m2": {"(001)": 0.56, "(110)": 0.531, "(111)": 0.542}}, "PBEsol": {"rho_lambda_1e-16_ohm_m2": 13.1, "mean_speed_1e5_m_s": 7.6, "ballistic_conductance_1e15_S_m2": {"(001)": 0.591, "(110)": 0.56, "(111)": 0.572}}, "LAK": {"rho_lambda_1e-16_ohm_m2": 14.6, "mean_speed_1e5_m_s": 8.17, "ballistic_conductance_1e15_S_m2": {"(001)": 0.529, "(110)": 0.502, "(111)": 0.512}}, "HSE06": {"rho_lambda_1e-16_ohm_m2": 15.2, "mean_speed_1e5_m_s": 9.27, "ballistic_conductance_1e15_S_m2": {"(001)": 0.502, "(110)": 0.482, "(111)": 0.49}}, "r²SCAN with spin–orbit coupling": {"rho_lambda_1e-16_ohm_m2": 14.4, "mean_speed_1e5_m_s": 7.5, "ballistic_conductance_1e15_S_m2": {"(001)": 0.535, "(110)": 0.507, "(111)": 0.517}}}, "at_0_K": {"Hall_coefficient_1e-10_m3_C": {"r²SCAN": {"equal_mean_free_paths": 0.321, "equal_relaxation_times": 3.06}}, "largest_change_of_a_component_with_finer_meshes_and_sheets_in_r²SCAN": {"equal_mean_free_paths": {"1e-10_m3_C": 0.0, "percent_of_the_largest_component": 0.1}, "equal_relaxation_times": {"1e-10_m3_C": 0.006, "percent_of_the_largest_component": 0.2}}}, "copper_calculated_likewise": {"Hall_coefficient_at_295_K_1e-10_m3_C": {"with_the_phonons'_scattering": {"r²SCAN": -0.399, "PBEsol": -0.389, "RPBE": -0.477}, "equal_mean_free_paths": {"r²SCAN": -0.357, "PBEsol": -0.358, "LAK": -0.35, "HSE06": -0.375}, "equal_relaxation_times": {"r²SCAN": -0.452, "PBEsol": -0.453, "LAK": -0.444, "HSE06": -0.472}}, "transverse_magnetoresistance_at_100_T_nm_percent": {"r²SCAN": 0.027, "PBEsol": 0.027, "LAK": 0.027, "HSE06": 0.028}}, "structure_in_r²SCAN": {"conventional_cell": {"lengths_A": [3.899, 3.899, 3.899], "angles_deg": [90.0, 90.0, 90.0]}, "primitive_vectors_A": [[3.899, 0.0, 0.0], [0.0, 3.899, 0.0], [0.0, 0.0, 3.899]], "fractional_sites": [["Ta", 0.0, 0.0, 0.0], ["Ir", 0.0, 0.5, 0.5], ["Ir", 0.5, 0.0, 0.5], ["Ir", 0.5, 0.5, 0.0]]}, "notes_on_the_results": {"doubts": ["In r²SCAN its bands' parts of the mean Hall coefficient for equal paths nearly cancel, so unequal scattering could change even its sign."]}, "run_times": ["r²SCAN relaxation of the crystal, with a search for lower electronic states, in our DFT code (4 atoms): 31 s on 32 vCPUs (AMD EPYC).", "r²SCAN Fermi sheets at 295 K, with their orbits in a magnetic field, in our DFT code (4 atoms): 40 s on 16 vCPUs (Intel Xeon).", "r²SCAN Fermi sheets at 0 K, with their orbits in a magnetic field, in our DFT code, 2 runs (4 atoms): 12 to 15 s each on 16 vCPUs (AMD EPYC, AMD EPYC 9755).", "PBEsol Fermi sheets at 295 K, with their orbits in a magnetic field, in our DFT code (4 atoms): 46 s on 16 vCPUs (AMD EPYC 9755).", "LAK Fermi sheets at 295 K, with their orbits in a magnetic field, in our DFT code (4 atoms): 17 s on 16 vCPUs (AMD EPYC).", "HSE06 Fermi sheets at 295 K, with their orbits in a magnetic field, in our DFT code (4 atoms): 25 s on 16 vCPUs (AMD EPYC 9R45).", "r²SCAN with spin–orbit coupling Fermi sheets at 295 K, with their orbits in a magnetic field, in our DFT code (4 atoms): 49 s on 16 vCPUs (AMD EPYC 9755).", "r²SCAN phonons and their Hall coefficient, in our DFT code (4 atoms): 672 s on 32 vCPUs (Intel Xeon).", "PBEsol relaxation of the crystal, with a search for lower electronic states, in our DFT code (4 atoms): 44 s on 32 vCPUs (Intel Xeon).", "PBEsol phonons and their Hall coefficient, in our DFT code (4 atoms): 278 s on 32 vCPUs (Intel Xeon).", "RPBE relaxation of the crystal, with a search for lower electronic states, in our DFT code (4 atoms): 44 s on 32 vCPUs (Intel Xeon).", "RPBE phonons and their Hall coefficient, in our DFT code (4 atoms): 829 s on 32 vCPUs (Intel Xeon)."]}